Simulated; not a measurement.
{"formula": "Ca2Ir3Sn5", "space_group": "Cmc2_1", "property": "relaxed structure and formation energy", "method": {"name": "r²SCAN", "program": "our DFT code", "known_error": "On alloys and other crystals with few anions or none in our tests, it missed measured formation enthalpies by 0.05 eV per atom and volumes by 1.5% on average. Its competing phases and elements may have used any of our builds. Put on one zero, their energies agreed within 0.13 meV per atom in nine of ten, but about one magnetic run in fifty ended in another state."}, "notes": ["A learned potential took the relaxation's first steps, and DFT finished it. No distortion of lower symmetry was looked for, except any that an order of spins or orbitals brings, so the crystal may be unstable against one.", "The values with spin–orbit coupling rest on a further run, with no atom moved. All the others leave it out. In our tests on six compounds, our DFT code and VASP differed by 0.01 eV per atom on average in the coupling's effect on the formation energy.", "The hull is built from a list of measured and predicted phases of these elements, in the same method. Most of those were relaxed by a learned potential and then loosely by DFT, which in a few left the potential's cell as it was.", "In our tests the cohesive energies of 22 transition metals missed by 0.4 eV per atom on average, and a compound carries its elements' errors in proportion.", "The states at the Fermi level are averaged over about 0.1 eV.", "A label such as Ca1 counts that element's sites, in the structure's order.", "The formation energy is relative to fcc Ca, fcc Ir and grey Sn.", "Our list of phases has no other structure of this formula, so none was compared.", "r²SCAN puts grey tin, the reference for Sn, about 0.1 eV per atom too far below white tin, the metal (against the real difference in Mehl et al., arXiv:2010.07168). So a metal's formation energy can be about 0.1 eV too high for each Sn atom, as our fit to measured intermetallics also finds, with a wide scatter. That changes its energy above the hull only where elemental Sn is a competing phase."], "structure": {"cell": {"a": 4.438, "b": 26.488, "c": 7.245}, "sites": [["Ca", "4a", 0, 0.0218, 0], ["Ca", "4a", 0, 0.3261, 0.03], ["Ir", "4a", 0, 0.1056, 0.7474], ["Ir", "4a", 0, 0.2762, 0.5343], ["Ir", "4a", 0, 0.4492, 0.7848], ["Sn", "4a", 0, 0.0982, 0.3729], ["Sn", "4a", 0, 0.2054, 0.8208], ["Sn", "4a", 0, 0.2092, 0.2458], ["Sn", "4a", 0, 0.379, 0.4965], ["Sn", "4a", 0, 0.4521, 0.1664]], "relaxed_in": "r²SCAN", "before_relaxation": {"source": "a calculated one from the Alexandria database", "space_group": "Cmc2_1", "cell": {"a": 4.46, "b": 26.77, "c": 7.293}, "sites": [["Ca", "4a", 0, 0.0218, 0], ["Ca", "4a", 0, 0.326, 0.0271], ["Ir", "4a", 0, 0.106, 0.747], ["Ir", "4a", 0, 0.2763, 0.5288], ["Ir", "4a", 0, 0.4499, 0.7858], ["Sn", "4a", 0, 0.0983, 0.372], ["Sn", "4a", 0, 0.2057, 0.8143], ["Sn", "4a", 0, 0.2086, 0.2423], ["Sn", "4a", 0, 0.3788, 0.499], ["Sn", "4a", 0, 0.4519, 0.1671]]}}, "values": {"formation_energy_eV_per_atom": -0.534, "energy_above_hull_meV_per_atom": 35, "cohesive_energy_eV_per_atom": 4.72, "band_gap_eV": 0.0, "states_at_fermi_level_per_eV_per_atom": 0.52, "unenhanced_sommerfeld_coefficient_mJ_per_K2_per_mol_of_atoms": 1.22, "density_g_per_cm3": 9.75, "volume_Å3_per_atom": 21.29, "magnetic_order": "none", "formation_energy_with_spin_orbit_eV_per_atom": -0.522, "band_gap_with_spin_orbit_eV": 0.0, "states_at_fermi_level_with_spin_orbit_per_eV_per_atom": 0.52, "dimensions_of_bonding": 3, "is_polar": true, "nearest_neighbours_Å": {"Ir–Sn": 2.63, "Ca–Ir": 2.88, "Ca–Sn": 3.13}, "neighbours": {"Ca1": "5 Ir (1 at 2.88, 2 at 3.13 and 2 at 3.33 Å) and 8 Sn at 3.13 to 3.44 Å", "Ca2": "10 Sn at 3.17 to 3.66 Å and 4 Ir (2 at 3.27 and 2 at 3.50 Å) [1 more Sn at 4.11 Å]", "Ir1": "6 Sn at 2.70 to 2.89 Å and 3 Ca (1 at 2.88 and 2 at 3.27 Å)", "Ir2": "7 Sn at 2.72 to 2.80 Å and 2 Ca at 3.50 Å", "Ir3": "5 Sn at 2.63 to 2.80 Å and 4 Ca (2 at 3.13 and 2 at 3.33 Å)", "Sn1": "3 Ir (2 at 2.63 and 1 at 2.72 Å), 3 Sn (1 at 3.08 and 2 at 3.35 Å) and 4 Ca (2 at 3.20, 1 at 3.31 and 1 at 3.37 Å)", "Sn2": "4 Ir (1 at 2.70, 2 at 2.75 and 1 at 2.80 Å), 5 Sn (1 at 3.08, 2 at 3.21 and 2 at 3.40 Å) and 3 Ca (2 at 3.17 and 1 at 3.54 Å)", "Sn3": "3 Ir (2 at 2.72 and 1 at 2.74 Å), 4 Sn (2 at 3.08 and 2 at 3.21 Å) and 3 Ca (2 at 3.17 and 1 at 3.47 Å)", "Sn4": "4 Ir (1 at 2.74, 1 at 2.80 and 2 at 2.89 Å), 5 Sn (1 at 3.08, 2 at 3.40 and 2 at 3.57 Å) and 3 Ca (2 at 3.44 and 1 at 3.66 Å) [1 more Ca at 4.11 Å]", "Sn5": "4 Ir (1 at 2.75, 2 at 2.76 and 1 at 2.77 Å), 3 Sn (1 at 3.08 and 2 at 3.35 Å) and 5 Ca (2 at 3.13, 2 at 3.35 and 1 at 3.48 Å)"}, "shortest_distances_of_other_pairs_Å": {"Ca–Ca": 3.8}, "lowest_mixture_of_other_formulas": [{"formula": "CaIrSn2", "space_group": "Cmcm", "share_of_atoms": 0.64, "formation_energy_eV_per_atom": -0.629, "structure_is_from": "the Materials Project"}, {"formula": "CaIr4Sn6", "space_group": "I-42m", "share_of_atoms": 0.33, "formation_energy_eV_per_atom": -0.454, "structure_is_from": "OQMD"}, {"formula": "CaIr2", "space_group": "P6_3/mmc", "share_of_atoms": 0.03, "formation_energy_eV_per_atom": -0.545, "structure_is_by_analogy": true}], "energy_above_that_mixture_meV_per_atom": 35}, "notes_on_the_results": {"notes": ["The relaxed crystal is itself among the listed phases, one from Alexandria.", "No lower state came from starting with parallel or opposed spins."]}, "run_times": {"relaxation_and_ground_state": ["The learned potential PET-MAD, first guess at the structure, which DFT may not use (20 atoms): 18 s on 4 vCPUs (AMD EPYC).", "Our DFT code, r²SCAN single point, 2 runs (20 atoms): 65 s (20 k-points, spin-polarised) and 66 s (80 k-points, light settings) on 4 vCPUs (Intel Xeon).", "Our DFT code, r²SCAN single point, 10 runs (20 atoms): from 35 s to 65 s (both of those: 80 k-points, spin-polarised, light settings) on 16 vCPUs (Intel Xeon), summing to 8.1 min.", "Our DFT code, r²SCAN relaxation (20 atoms, 135 k-points, 5 steps): 57 s on 16 vCPUs (Intel Xeon).", "Our DFT code, r²SCAN single point with band energies (20 atoms, 120 k-points, bands at 123 k-points): 76 s on 16 vCPUs (Intel Xeon).", "Our DFT code, r²SCAN single point with density of states (20 atoms, 80 k-points, 640-point k-mesh for the density of states): 82 s on 16 vCPUs (Intel Xeon).", "Our DFT code, r²SCAN+SOC single point with density of states (20 atoms, 80 k-points, 640-point k-mesh for the density of states): 13 min on 16 vCPUs (Intel Xeon).", "Together these used 6.8 vCPU-hours."]}}